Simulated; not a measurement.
{"formula": "SrPdIn2Ge", "space_group": "I4mm", "property": "band gap", "method": {"name": "HSE06, without phonons or spin–orbit coupling", "program": "dft", "known_error": "In our tests HSE06 closed several narrow gaps, of up to 0.3 eV, and an optical one of 0.75 eV. A zero can also be false where the real crystal has a lower symmetry."}, "structure": {"cell": {"a": 4.473, "c": 11.796}, "sites": [["Sr", "2a", 0, 0, 0], ["Pd", "2a", 0, 0, 0.3805], ["In", "4b", 0, 0.5, 0.2502], ["Ge", "2a", 0, 0, 0.5908]], "relaxed_in": "r²SCAN", "starting_structure": "a guess, made by putting other elements into another crystal's structure, and relaxing or resizing it with learned potentials"}, "values": {"band_gap_eV": 0.0, "band_gap_with_spin_orbit_eV": null}, "ground_state": {"method": "r²SCAN", "program": "dft", "energy_above_hull_meV_per_atom": 0, "band_gap_eV": 0.0, "magnetic_order": "none"}, "notes_on_the_results": {"notes": ["HSE06 with spin–orbit coupling wasn't run, since so plain a metal would have no gap with it either."]}, "run_times": {"this_property": ["HSE06 single point with band energies (5 atoms, 147 k-points, bands at 7 k-points): 82 s on 16 vCPUs (AMD EPYC)."]}}